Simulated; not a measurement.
{"formula": "MnIrBr6", "space_group": "P-31m", "property": "Mössbauer parameters", "of": {"nucleus": "193Ir"}, "method": {"name": "r²SCAN+rVV10", "program": "dft", "known_error": "These runs use the DFT code's usual PAW data, as the ground state did."}, "notes": ["The hyperfine field rests on the calculated magnetic order, leaves out its orbital and dipolar parts, which can be as large, and isn't given as a value. It has hardly been tested at this nucleus, and may be several times off.", "Spin–orbit coupling is left out, which can move the gradients at and beside Ir. In our tests it moved some heavy elements' by next to nothing, and Bi's in Bi₂Se₃ by over half.", "The gradients are those of the magnetic state, whose order, uneven filling of the orbitals or slight distortion can give a site a gradient or an asymmetry that the structure's symmetry forbids.", "The gradient at Ir depends on how its open d shell is filled, which spin–orbit coupling, left out here, can change. In our tests on four salts of Fe with nearly degenerate d orbitals, the splittings were mostly 1.6 to 3 times too large.", "The remaining notes are on the crystal's structure and ground state.", "The magnetic orders were compared without spin–orbit coupling, which is strong on Ir, and can change which is lowest.", "r²SCAN+U+rVV10 can choose the wrong magnetic order, or give one to a crystal that really has none."], "caution": "The crystal's structure or ground state is in some doubt; see the notes after the results.", "structure": {"cell": {"a": 6.393, "c": 6.301}, "sites": [["Mn", "1a", 0, 0, 0], ["Ir", "1b", 0, 0, 0.5], ["Br", "6k", 0.3142, 0, 0.267]], "relaxed_in": "r²SCAN+U+rVV10 (U = 1.7 eV on Mn)", "starting_structure": "a calculated one from the Alexandria database"}, "values": {"sites": {"Ir": {"isomer_shift_mm_per_s": -1.57, "quadrupole_splitting_mm_per_s": -1.06, "Vzz_1e21_V_per_m2": -6.87, "asymmetry": 0.0, "Vzz_axis": "along c", "contact_hyperfine_field_T": null}}}, "ground_state": {"method": "r²SCAN+U+rVV10", "program": "dft", "energy_above_hull_meV_per_atom": 47, "magnetic_order": "ferrimagnetic"}, "notes_on_the_results": {"notes": ["The parameters are for atoms at rest. Velocities are for the γ ray of 73 keV. They are calculated without the U, on the structure and in the magnetic order that r²SCAN+U+rVV10 gave. The splitting has the sign of eQVzz, for the ground level's tabulated quadrupole moment Q of +751 mb (Stone, IAEA, INDC(NDS)-0833, 2021).", "At Ir the calculation gives a contact hyperfine field of +6.9 T, counted as positive along the crystal's net spin moment.", "By Löwdin's projections in the DFT code, Ir's d orbitals hold 7.72 electrons, and dxy + dx²−y² − (dxz + dyz)/2 − dz² is −0.10, with z along the axis of Vzz. These counts move charge from anions to cations, so they compare only between sites with like neighbours, and to about 0.03 electron. A positive imbalance makes Vzz more positive, but uneven p orbitals, which aren't counted, often outweigh it.", "The isomer shift is against Ir metal, from the density at the nucleus by a straight line that is fitted to the measured shifts of 7 sites. So few sites make the known error itself unsure, and five of them are complex ions, which we calculated in salts of our own choice.", "The remaining notes are on the crystal's structure and ground state.", "The crystal's relaxation began in space group C2/m with 8 atoms in the primitive cell, and ended within 0.03 Å of the higher symmetry of space group P-31m.", "The electrons with a U may settle in several states, and this is the lowest that a search found in this cell.", "The crystal comes out as a metal with its U, which suits insulators: a U favours moments, and an order of charges or orbitals that would open a gap can be missed.", "Spin–orbit coupling takes the ground state's density of states at the Fermi level from 0.52 to 0.31 per eV per atom. So large a change may come from a sharp peak, and is then unreliable."]}, "run_times": {"this_property": ["r²SCAN+rVV10 single point with electric field gradients (8 atoms, 1,792 k-points, spin-polarised): 2.7 min on 16 vCPUs (Intel Xeon).", "r²SCAN+rVV10 single point with electric field gradients on a coarser k-mesh as a check (8 atoms, 800 k-points, spin-polarised): 34 s on 16 vCPUs (Intel Xeon).", "r²SCAN+rVV10 single point (8 atoms, 45 k-points, spin-polarised): 61 s on 4 vCPUs (Intel Xeon).", "r²SCAN+rVV10 single point, 2 runs (8 atoms, 448 k-points, spin-polarised): 47 to 60 s each on 16 vCPUs (Intel Xeon).", "Together these used 84 vCPU-minutes."]}}